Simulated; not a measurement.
{"material": "amorphous SiO₂/largely crystalline HfO₂ with an oxide layer of 50% Po and 50% Zr", "family": "dipole layers between amorphous silica and largely crystalline hafnia", "design": {"dopant": "Zr", "codopant": "Po", "share": 50}, "added_cations_1e14_per_cm2": {"Po": 3.63, "Zr": 3.63}, "method": "Learned potentials made this structure. NEP89 quenched the two films, and PET-MAD relaxed them, and then, with every mass set to 25 u, melted the middle of the stack at 5000 K, held it at 3200 K for 4.5 ps, cooled it to 1400 K in 9 ps and then to 100 K, and relaxed it. r²SCAN at 500 eV (PAW, Γ point, dipole correction) then relaxed it for up to 12 steps, towards 0.12 eV/Å. Atoms tagged 0 stayed where the potentials put them, and those tagged 2 moved as one body. The undoped stacks' and crystalline oxides' values were calculated beforehand in the DFT code, with the same PAW files. A threshold shift is the vacuum step of a blank, which is the same stack with a layer of HfO₂, less this stack's.", "check_against_measurements": "This method missed its check: for six elements, differences between mean shifts were 0.32 V off, where 0.25 was allowed and predicting no change gives 0.44. That supports a large change's direction, and not its size. The other quantities are unchecked. No measured shift was compared for Po. No measured shift was compared for Zr.", "limits": "There is no silicon channel, gate metal or fixed charge, and the layer was put at the interface by hand. The potentials have no explicit long-range electrostatics. PET-MAD's energies favour large dipoles more than r²SCAN's do, so it probably exaggerates differences between layers. The slab's free faces can set its gap. The melt's height is fixed by an assumed volume for each oxide, which the added thickness mostly repeats.", "note": "This is one small glass. Its step scatters from glass to glass by 0.6 to 1.2 V, depending on the layer, so only the mean of many is a prediction. A state's shares are as the DFT code divides it among the atoms, and another division would give other shares.", "zero_of_the_shifts": "The blank only adds HfO₂ to HfO₂, which should shift nothing, yet its vacuum step lies 0.26 ± 0.05 V from that of the stack with no layer, for an unknown cause. So the zero of these shifts is unsure by about that much, and those from the blank were mostly more negative than the measured ones.", "threshold_shift_of_all_cells_V": {"mean": -0.656, "standard_error": 0.065, "cells": 125, "mean_from_the_stack_with_no_layer": -0.385}, "r2SCAN": {"vacuum_step_hafnia_less_silica_eV": -0.475, "slab_gap_eV": 3.067, "highest_filled_state_shares": {"O": 0.95, "Si": 0.0, "Hf": 0.03, "Po": 0.0, "Zr": 0.02}, "lowest_empty_state_shares": {"O": 0.44, "Si": 0.03, "Hf": 0.0, "Po": 0.51, "Zr": 0.01}, "threshold_shift_V": -1.449, "largest_force_left_eV_per_angstrom": 0.051, "dopants": {"Po": {"effective_coordination_number": 3.4, "oxygen_bond_angstrom": 2.045, "share_of_its_oxygens_on_Si": 0.54, "share_of_its_oxygens_on_Hf": 0.15}, "Zr": {"effective_coordination_number": 5.22, "oxygen_bond_angstrom": 2.066, "share_of_its_oxygens_on_Si": 0.3, "share_of_its_oxygens_on_Hf": 0.6}}, "Si_O_Si_bridges": 40, "oxygens_on_one_Si": 16, "O_O_bonds": 0}, "structure_from_the_learned_potentials": {"cell_angstrom": [10.5, 10.5, 30.0], "elements": "O O O O O Si O Si O O O O Si O Si O Si O Si O O O O Si O Si Si Si O Si O O O Si O Si Si O Si Si O O Si O O Si O Si O O O O O O O Si Si O O O O Si O O O O O O Si O O Si O O O O Hf O Hf Hf Hf Hf O O O O O O O Hf O O O O O O Hf O Hf Hf O O O O O O Hf O O O O Hf O Hf O O O Hf O Hf O O O O Hf O O O O O Hf Hf Hf O O Hf Hf O O Hf O Hf Hf Hf Po Zr O Zr O O O O O O O O Po O Zr O Po O Po O O O Zr O", "tags": "111010001010100110011111111010010001111111010010001100111010000001000010112111222221212221211121221211112122112121212222221122122212111112112112111111111111111111111111", "positions_angstrom": [[4.222, 1.999, 10.372], [2.428, 7.666, 10.043], [6.254, 3.653, 11.113], [7.817, 4.798, 8.191], [0.791, 4.333, 12.103], [1.522, 1.25, 6.44], [5.402, 3.393, 7.934], [4.64, 0.647, 6.571], [7.8, 0.391, 11.032], [2.52, 8.545, 5.62], [4.098, 4.56, 9.993], [1.077, 5.396, 6.921], [4.404, 0.55, 9.652], [9.558, 6.74, 8.152], [8.636, 4.002, 7.035], [9.426, 0.822, 9.07], [2.397, 7.614, 11.68], [3.071, 0.876, 6.326], [10.462, 2.067, 8.794], [6.726, 8.643, 12.121], [10.26, 8.315, 15.461], [9.972, 5.242, 9.894], [7.76, 7.514, 15.46], [9.246, 7.166, 16.064], [10.434, 0.102, 11.502], [9.55, 9.573, 14.727], [6.498, 10.216, 11.752], [1.106, 8.886, 6.337], [6.84, 5.628, 12.808], [4.436, 5.568, 5.939], [0.708, 10.421, 5.877], [0.249, 2.762, 10.21], [4.964, 9.688, 5.938], [10.241, 6.297, 6.733], [1.336, 2.779, 5.834], [10.154, 8.995, 11.912], [4.655, 3.416, 11.024], [9.323, 8.794, 10.49], [3.445, 5.242, 17.452], [9.185, 10.45, 10.376], [3.584, 8.556, 12.232], [8.75, 3.925, 11.714], [2.011, 4.146, 6.467], [0.92, 8.072, 12.17], [1.316, 8.785, 7.964], [4.153, 4.334, 8.419], [2.215, 6.281, 17.377], [5.995, 3.208, 6.41], [0.04, 7.7, 5.955], [4.352, 5.691, 7.56], [9.719, 5.664, 15.957], [9.216, 9.051, 13.212], [7.597, 3.036, 6.304], [9.241, 5.176, 6.065], [3.003, 10.228, 9.522], [10.203, 4.099, 10.96], [7.347, 4.794, 11.545], [9.753, 3.099, 7.776], [8.269, 10.184, 15.491], [5.626, 4.54, 5.545], [3.855, 8.33, 7.859], [4.02, 8.399, 6.229], [4.667, 7.1, 5.493], [5.421, 1.825, 5.806], [1.115, 1.322, 7.985], [5.384, 10.196, 10.575], [2.792, 3.655, 7.82], [5.012, 0.698, 8.156], [2.661, 8.774, 8.881], [3.067, 4.83, 5.425], [3.96, 3.678, 12.452], [8.626, 5.834, 9.121], [2.414, 8.783, 19.458], [9.266, 2.996, 20.513], [2.216, 1.958, 24.574], [4.36, 5.288, 16.173], [4.002, 9.851, 20.32], [2.269, 0.264, 21.03], [7.466, 8.356, 24.147], [2.214, 5.769, 23.052], [0.466, 8.357, 24.149], [0.466, 3.105, 24.149], [7.466, 6.882, 22.759], [4.89, 8.11, 20.414], [0.465, 9.607, 22.564], [9.305, 0.176, 20.852], [0.466, 1.634, 22.759], [5.717, 7.211, 24.573], [0.466, 4.357, 22.566], [5.899, 6.817, 19.422], [9.214, 9.65, 24.52], [8.215, 2.217, 14.483], [2.202, 5.682, 20.841], [6.035, 7.334, 17.447], [9.215, 1.958, 24.573], [7.068, 4.654, 15.58], [3.966, 8.355, 24.15], [7.465, 1.633, 22.759], [5.688, 1.543, 18.561], [5.715, 5.769, 23.051], [2.193, 1.484, 16.374], [5.955, 9.968, 18.691], [6.188, 1.961, 16.781], [4.085, 5.827, 18.927], [2.215, 7.209, 24.575], [5.729, 5.422, 20.971], [5.715, 0.52, 23.048], [9.216, 7.209, 24.574], [5.69, 0.363, 20.989], [0.264, 5.556, 18.983], [3.964, 4.355, 22.568], [0.665, 9.776, 20.362], [7.465, 9.606, 22.563], [1.832, 6.887, 19.234], [3.964, 9.605, 22.566], [0.625, 0.478, 18.777], [2.213, 9.65, 24.523], [2.215, 0.52, 23.05], [0.466, 6.884, 22.76], [9.216, 0.521, 23.048], [5.715, 1.96, 24.574], [5.715, 4.401, 24.525], [8.411, 10.252, 18.404], [9.18, 5.464, 21.018], [7.465, 3.105, 24.149], [3.966, 1.633, 22.76], [1.906, 2.124, 13.402], [3.965, 6.882, 22.763], [7.463, 4.356, 22.566], [2.212, 4.4, 24.526], [7.389, 3.888, 20.469], [9.216, 5.77, 23.05], [7.421, 9.986, 20.257], [8.788, 2.659, 17.345], [7.399, 1.793, 19.658], [9.346, 1.615, 18.879], [3.853, 4.268, 20.403], [9.215, 4.399, 24.522], [3.771, 0.93, 18.909], [6.448, 1.017, 15.001], [5.716, 9.651, 24.522], [0.452, 4.107, 20.393], [9.088, 6.651, 19.358], [3.966, 3.105, 24.15], [10.016, 1.962, 13.422], [2.112, 1.961, 18.304], [7.576, 5.975, 10.365], [7.177, 9.124, 17.069], [5.051, 7.193, 14.116], [4.511, 1.792, 14.695], [0.451, 2.988, 18.67], [0.142, 0.306, 14.54], [7.491, 5.305, 19.032], [5.8, 9.872, 15.882], [8.975, 7.633, 17.596], [6.197, 0.562, 13.049], [2.866, 0.748, 14.644], [7.587, 7.968, 19.951], [6.051, 6.288, 15.586], [3.177, 3.744, 18.037], [2.313, 4.358, 13.42], [0.107, 7.899, 19.96], [5.322, 7.182, 12.176], [2.725, 6.123, 12.256], [2.276, 3.069, 20.457], [5.436, 3.206, 19.818], [8.81, 3.835, 15.824], [0.044, 3.462, 14.648]]}, "structure_after_r2SCAN": {"cell_angstrom": [10.5, 10.5, 30.0], "elements": "O O O O O Si O Si O O O O Si O Si O Si O Si O O O O Si O Si Si Si O Si O O O Si O Si Si O Si Si O O Si O O Si O Si O O O O O O O Si Si O O O O Si O O O O O O Si O O Si O O O O Hf O Hf Hf Hf Hf O O O O O O O Hf O O O O O O Hf O Hf Hf O O O O O O Hf O O O O Hf O Hf O O O Hf O Hf O O O O Hf O O O O O Hf Hf Hf O O Hf Hf O O Hf O Hf Hf Hf Po Zr O Zr O O O O O O O O Po O Zr O Po O Po O O O Zr O", "tags": "111010001010100110011111111010010001111111010010001100111010000001000010112111222221212221211121221211112122112121212222221122122212111112112112111111111111111111111111", "positions_angstrom": [[4.2, 2.034, 10.347], [2.428, 7.702, 10.073], [6.239, 3.675, 11.115], [7.817, 4.798, 8.191], [0.753, 4.302, 12.175], [1.522, 1.25, 6.44], [5.402, 3.393, 7.934], [4.64, 0.647, 6.571], [7.841, 0.504, 11.231], [2.52, 8.545, 5.62], [4.097, 4.585, 9.989], [1.077, 5.396, 6.921], [4.434, 0.569, 9.673], [9.558, 6.74, 8.152], [8.636, 4.002, 7.035], [9.437, 0.846, 9.186], [2.45, 7.659, 11.716], [3.071, 0.876, 6.326], [10.462, 2.067, 8.794], [6.746, 8.745, 12.245], [10.285, 8.44, 15.686], [9.972, 5.247, 9.905], [7.792, 7.636, 15.693], [9.272, 7.294, 16.309], [10.471, 0.218, 11.649], [9.582, 9.695, 14.941], [6.501, 10.325, 11.901], [1.106, 8.886, 6.337], [6.901, 5.634, 12.81], [4.436, 5.568, 5.939], [0.708, 10.421, 5.877], [0.304, 2.798, 10.185], [4.964, 9.688, 5.938], [10.241, 6.297, 6.733], [1.336, 2.779, 5.834], [10.223, 9.11, 12.079], [4.641, 3.437, 11.024], [9.348, 8.892, 10.68], [3.452, 5.419, 17.752], [9.209, 10.543, 10.548], [3.673, 8.56, 12.246], [8.745, 3.903, 11.681], [2.011, 4.146, 6.467], [1.003, 8.187, 12.256], [1.316, 8.785, 7.964], [4.153, 4.334, 8.419], [2.242, 6.486, 17.683], [5.995, 3.208, 6.41], [0.04, 7.7, 5.955], [4.352, 5.691, 7.56], [9.741, 5.785, 16.199], [9.319, 9.163, 13.407], [7.597, 3.036, 6.304], [9.241, 5.176, 6.065], [3.049, 10.214, 9.536], [10.215, 4.097, 10.967], [7.352, 4.801, 11.538], [9.753, 3.099, 7.776], [8.293, 10.299, 15.691], [5.626, 4.54, 5.545], [3.855, 8.33, 7.859], [4.02, 8.399, 6.229], [4.667, 7.1, 5.493], [5.421, 1.825, 5.806], [1.115, 1.322, 7.985], [5.451, 10.31, 10.648], [2.792, 3.655, 7.82], [5.012, 0.698, 8.156], [2.661, 8.774, 8.881], [3.067, 4.83, 5.425], [3.938, 3.687, 12.454], [8.626, 5.834, 9.121], [2.438, 8.943, 19.8], [9.285, 3.154, 20.79], [2.247, 2.103, 24.874], [4.371, 5.488, 16.47], [4.013, 10.027, 20.65], [2.283, 0.448, 21.322], [7.496, 8.5, 24.447], [2.245, 5.914, 23.352], [0.496, 8.501, 24.45], [0.497, 3.25, 24.449], [7.497, 7.027, 23.059], [4.943, 8.294, 20.666], [0.496, 9.752, 22.865], [9.328, 0.331, 21.133], [0.497, 1.779, 23.059], [5.747, 7.355, 24.873], [0.497, 4.502, 22.866], [5.935, 6.974, 19.713], [9.244, 9.794, 24.82], [8.188, 2.35, 14.673], [2.244, 5.832, 21.142], [6.087, 7.507, 17.732], [9.245, 2.103, 24.873], [7.068, 4.842, 15.823], [3.997, 8.5, 24.45], [7.495, 1.778, 23.059], [5.725, 1.709, 18.818], [5.746, 5.914, 23.351], [2.195, 1.694, 16.657], [6.042, 10.164, 18.924], [6.23, 2.046, 17.005], [4.115, 5.982, 19.218], [2.246, 7.354, 24.875], [5.765, 5.584, 21.26], [5.745, 0.665, 23.348], [9.246, 7.353, 24.874], [5.727, 0.513, 21.267], [0.308, 5.711, 19.281], [3.994, 4.5, 22.868], [0.688, 9.935, 20.666], [7.496, 9.751, 22.863], [1.866, 7.051, 19.555], [3.994, 9.75, 22.866], [0.667, 0.646, 19.081], [2.244, 9.795, 24.823], [2.245, 0.665, 23.35], [0.496, 7.028, 23.06], [9.246, 0.665, 23.348], [5.746, 2.104, 24.874], [5.745, 4.546, 24.825], [8.486, 10.4, 18.662], [9.205, 5.622, 21.299], [7.496, 3.25, 24.45], [3.996, 1.778, 23.06], [1.911, 2.225, 13.642], [3.996, 7.027, 23.063], [7.494, 4.501, 22.866], [2.243, 4.545, 24.826], [7.419, 4.049, 20.767], [9.246, 5.914, 23.35], [7.458, 10.144, 20.542], [8.853, 2.81, 17.563], [7.431, 1.948, 19.899], [9.38, 1.778, 19.141], [3.897, 4.428, 20.721], [9.246, 4.543, 24.822], [3.818, 1.078, 19.206], [6.416, 1.114, 15.216], [5.746, 9.796, 24.822], [0.475, 4.266, 20.698], [9.129, 6.804, 19.637], [3.996, 3.25, 24.45], [9.979, 2.099, 13.655], [2.145, 2.135, 18.65], [7.574, 5.988, 10.354], [7.233, 9.292, 17.354], [5.124, 7.23, 14.259], [4.502, 1.916, 14.91], [0.477, 3.152, 18.975], [0.144, 0.457, 14.763], [7.529, 5.456, 19.32], [5.825, 9.964, 16.098], [9.007, 7.766, 17.842], [6.172, 0.64, 13.215], [2.836, 0.916, 14.966], [7.631, 8.133, 20.203], [6.052, 6.47, 15.882], [3.187, 3.913, 18.295], [2.323, 4.398, 13.428], [0.132, 8.056, 20.249], [5.408, 7.246, 12.333], [2.731, 6.157, 12.284], [2.318, 3.229, 20.725], [5.464, 3.372, 20.088], [8.802, 3.975, 16.043], [0.011, 3.629, 14.796]]}, "run_times": ["melt and quench of 2 cells with the learned potential PET-MAD, 64 runs (168 atoms): 2,238 to 5,325 s each on 4 vCPUs (AMD EPYC, Intel Xeon).", "r²SCAN relaxation, 127 runs (168 atoms): 553 to 5,381 s each on 16 vCPUs (AMD EPYC, Intel Xeon).", "HSE06 single point, 4 runs (168 atoms): 785 to 1,457 s each on 16 vCPUs (AMD EPYC, Intel Xeon)."]}